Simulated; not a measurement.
{"formula": "SrCuV2O7", "space_group": "Pnma", "property": "surface energy and band edges", "of": {"face": "(1 0 0)", "termination": "Sr, with 2 O at 0.41 Å beneath it as cut"}, "method": {"name": "r²SCAN on a slab, with HSE06 for the band edges that are marked so", "program": "dft", "known_error": "Magnets with a gap are untested, and on ten faces of other crystals ionisation energies were on average 0.8 eV too low in r²SCAN and 0.4 eV off in HSE06, and up to 1.7 and 1.1 too low."}, "notes": ["The slab was started in the crystal's magnetic order, and no other was tried at the face.", "The moments are sizes, for each element's outermost atoms, however deep those lie. Each is within a sphere whose radius is about 0.4 of its atom's shortest bond, so a change in that bond at the face changes the value by that alone.", "The cut breaks 19.8 Sr–O (2.68 to 2.97 Å) bonds per nm², for the two new faces together.", "The slab's atoms weren't shaken in DFT, so any distortion that orders the orbitals at the face may have been missed. In our tests with a U on six faces whose ions have a choice of orbitals, shaking lowered two surface energies, by 12 and 23%.", "The slab is bare and stoichiometric. A learned potential (PET-OMat) chose its cut and starting positions, from which r²SCAN relaxed it, with its middle held. A reconstruction may have been missed.", "The remaining notes are on the crystal's structure and ground state.", "r²SCAN can choose the wrong magnetic order, or give one to a crystal that really has none."], "caution": "The crystal's structure or ground state is in some doubt; see the notes after the results.", "values": {"surface_energy_J_per_m2": 0.48, "ionisation_energy_eV": 4.87, "electron_affinity_eV": 3.46, "ionisation_energy_hse06_eV": 5.99, "electron_affinity_hse06_eV": 2.38, "gap_at_face_eV": 1.41, "tensile_surface_stress_averaged_over_directions_N_per_m": 0.1, "outer_atoms_move_out_from_slab_middle_A": {"Sr": -0.37}, "moment_within_spheres_of_topmost_atoms_μB": {"Cu": 0.68}, "their_moment_within_spheres_in_the_crystal_μB": {"Cu": 0.68}}, "structure": {"cell": {"a": 14.441, "b": 5.453, "c": 7.409}, "sites": [["Sr", "4c", 0.2, 0.25, 0.1184], ["Cu", "4c", 0.1368, 0.25, 0.6116], ["V", "4c", 0.3887, 0.25, 0.8571], ["V", "4c", 0.4111, 0.25, 0.3865], ["O", "4c", 0.0247, 0.25, 0.1342], ["O", "4c", 0.3696, 0.25, 0.6175], ["O", "4c", 0.4945, 0.25, 0.9265], ["O", "8d", 0.1417, 0.0008, 0.7959], ["O", "8d", 0.1713, 0.4982, 0.4357]], "relaxed_in": "r²SCAN", "starting_structure": "a measured one from the Crystallography Open Database", "slab": {"atoms": 88, "thickness_A": 28.9, "surface_cell": {"a": 5.45, "b": 7.41, "gamma": 90.0}}}, "ground_state": {"method": "r²SCAN", "program": "dft", "energy_above_hull_meV_per_atom": 7, "magnetic_order": "ferromagnetic", "kind_of_order_is_decided_in_this_method": false}, "notes_on_the_results": {"notes": ["Another cut of this face gives 0.52 J/m².", "The remaining notes are on the crystal's structure and ground state.", "The magnetic order is undecided, since the lowest states are too close to rank with confidence.", "Without a U, the gap in r²SCAN of a compound with moments on an open d shell can be several times too narrow."]}, "run_times": {"this_property": ["The learned potential PET-OMat, first guess at the structure, which DFT may not use (44 atoms): 12 s on 4 vCPUs (AMD EPYC).", "The learned potential PET-OMat, screening and relaxations of candidate slabs, 4 runs: from 9.2 min (at most 96 atoms, 1 face) to 47 min (at most 200 atoms, 11 faces) on 16 vCPUs (AMD EPYC), summing to 84 min.", "r²SCAN relaxation in a fixed cell, 7 runs (spin-polarised, cell with vacuum): from 31 s (44 atoms, 9 k-points, 5 steps) to 9.8 min (176 atoms, 6 k-points, 7 steps) on 16 vCPUs (AMD EPYC), summing to 24 min.", "r²SCAN single point, 13 runs (spin-polarised): from 21 s (44 atoms, 24 k-points) to 6.7 min (176 atoms, 8 k-points, cell with vacuum) on 16 vCPUs (AMD EPYC), summing to 24 min.", "r²SCAN single point (44 atoms, 6 k-points, spin-polarised, cell with vacuum): 61 s on 4 vCPUs (AMD EPYC).", "r²SCAN single point with band energies, 4 runs (spin-polarised): from 16 s (44 atoms, 18 k-points, bands at 1 k-point) to 14 min (176 atoms, 8 k-points, bands at 18 k-points, cell with vacuum) on 16 vCPUs (AMD EPYC), summing to 24 min.", "HSE06 single point with band energies (44 atoms, 18 k-points, bands at 2 k-points, spin-polarised): 93 s on 32 vCPUs (AMD EPYC).", "HSE06 single point, 3 runs (spin-polarised, cell with vacuum): from 2.4 min (44 atoms, 6 k-points) to 6.6 min (88 atoms, 3 k-points) on 16 vCPUs (AMD EPYC), summing to 14 min.", "Together these used 46 vCPU-hours.", "These runs were for 4 cuts of its faces together."]}}